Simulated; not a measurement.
{"formula": "KNbS2", "space_group": "P6_3/mmc", "property": "orbital make-up of the electronic states", "method": {"name": "r²SCAN, with Löwdin's projections of the states", "program": "our DFT code", "known_error": "In our tests on 61 crystals, our DFT code and VASP agreed within 0.05 eV on a centre and 1 point on a share nine times in ten, but another choice of orbitals often changes a share by 10 to 60% of itself, and typically moves a centre by 0.1 eV, or by 0.3 for an early metal's d and 0.7 for a metal's p."}, "notes": ["Our DFT code projects the states on free atoms' orbitals, made orthogonal by Löwdin's method, and our own script averages over energy, so counts and shares are approximate.", "A shell's centre is the mean energy of the middle 80% of its filled states, over all its element's atoms, and its marks are the means around their 10% and 90% points. Its count includes its share of the bonds, so a formally empty shell has one too.", "Energies are from the valence-band top, and states are counted down to −17 eV. A shell may have gaps between its marks, so its centre is a mean and needn't be a level. Weight in a distant band can pull a mark far out, and the centre too.", "The shares of the highest filled and the lowest empty state are means over any states that are degenerate with them. Those within 0.3 eV can differ, since a flatter band nearby can outweigh that state.", "The rest of the states lies in shells that aren't named, such as most elements' outer s, or in no orbital, as between the atoms. At the lowest empty state it is so large that the named shells are a poor description. Most metals' empty p shells aren't projected on, so their neighbours' counts and shares take in part of that weight."], "values": {"filled_shells": {"K 3p": {"electrons_per_atom": 6.0, "centre_eV": -15.89, "lower_mark_eV": -16.3, "upper_mark_eV": -15.4}, "Nb 4d": {"electrons_per_atom": 4.2, "centre_eV": -3.29, "lower_mark_eV": null, "upper_mark_eV": -0.8}, "S 3p": {"electrons_per_atom": 4.7, "centre_eV": -4.33, "lower_mark_eV": -6.0, "upper_mark_eV": -3.0}}, "shares_within_0.3_eV_of_the_valence_band_top_percent": {"Nb 4d": 70, "S 3p": 21, "the rest": 8}, "shares_within_0.3_eV_of_the_conduction_band_bottom_percent": {"Nb 4d": 55, "S 3p": 15, "the rest": 30}, "shares_of_the_highest_filled_state_percent": {"Nb 4d": 70, "S 3p": 23, "the rest": 6}, "shares_of_the_lowest_empty_state_percent": {"Nb 4d": 44, "S 3p": 16, "the rest": 40}}, "structure": {"cell": {"a": 3.463, "c": 15.542}, "sites": [["K", "2a", 0, 0, 0], ["Nb", "2b", 0, 0, 0.25], ["S", "4f", "1/3", "2/3", 0.1512]], "relaxed_in": "r²SCAN", "starting_structure": "a calculated one from the Materials Project"}, "ground_state": {"method": "r²SCAN", "program": "our DFT code", "energy_above_hull_meV_per_atom": 0, "magnetic_order": "none"}, "notes_on_the_results": {"notes": ["Part of Nb 4d lies far down, among the s bands, which pull its lower mark down to −9.0 eV, so that isn't given as a value.", "The highest energy at which K 3p holds most of the states is −15.53 eV, and the next band begins 0.20 eV above that.", "The remaining notes are on the crystal's structure and ground state.", "At its size, the gap in r²SCAN is typically 20 to 40% too narrow, by our tests, and can be under half the real one."]}, "run_times": {"this_property": ["Our DFT code, r²SCAN single point with density of states (8 atoms, 243 k-points, 1,444-point k-mesh for the density of states): 6 s on 16 vCPUs (AMD EPYC)."]}}